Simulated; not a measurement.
{"formula": "Ag2Au5Zn5", "space_group": "C2/m", "property": "Mössbauer parameters", "of": {"nucleus": "197Au"}, "method": {"name": "r²SCAN", "program": "dft", "known_error": "Those of linear gold(I) were 11 to 38% too small, and those of square-planar gold(III) up to 1.9 mm/s off, most of all where the measured one is near zero."}, "notes": ["Spin–orbit coupling is left out, which can move the gradients at and beside Au. In our tests it moved some heavy elements' by next to nothing, and Bi's in Bi₂Se₃ by over half."], "caution": "Some of these results are doubtful; see the notes after them.", "values": {"sites": {"Au1": {"isomer_shift_mm_per_s": null, "quadrupole_splitting_mm_per_s": -0.67, "Vzz_1e21_V_per_m2": -6.26, "asymmetry": 0.24, "Vzz_axis": "at 82° to its shortest bond (to Zn)"}, "Au2": {"isomer_shift_mm_per_s": null, "quadrupole_splitting_mm_per_s": -0.96, "Vzz_1e21_V_per_m2": -8.18, "asymmetry": 0.8, "Vzz_axis": "towards a neighbouring Au"}, "Au3": {"isomer_shift_mm_per_s": null, "quadrupole_splitting_mm_per_s": -0.54, "Vzz_1e21_V_per_m2": -5.09, "asymmetry": 0.24, "Vzz_axis": "along c (towards a neighbouring Au)"}}}, "structure": {"cell": {"a": 11.976, "b": 3.866, "c": 9.333, "beta": 116.54}, "sites": [["Ag", "4i", 0.4197, 0, 0.7507], ["Au", "2a", 0, 0, 0], ["Au", "4i", 0.1114, 0, 0.7726], ["Au", "4i", 0.1557, 0, 0.4967], ["Zn", "2d", 0, 0.5, 0.5], ["Zn", "4i", 0.2459, 0, 0.2643], ["Zn", "4i", 0.3398, 0, 0.0012]], "relaxed_in": "r²SCAN", "starting_structure": "a calculated one from the Alexandria database"}, "ground_state": {"method": "r²SCAN", "program": "dft", "energy_above_hull_meV_per_atom": 40, "magnetic_order": "none"}, "notes_on_the_results": {"notes": ["The parameters are for atoms at rest. Velocities are for the γ ray of 77.3 keV. The splitting has the sign of eQVzz, for the ground level's tabulated quadrupole moment Q of +547 mb (Stone, IAEA, INDC(NDS)-0833, 2021). A site's number counts its element's sites in the structure's order.", "At Au1 the isomer shift comes out as +1.68 mm/s.", "At Au1, a coarser mesh of k-points changes the quadrupole splitting by 0.12 mm/s.", "At Au2 the isomer shift comes out as +2.17 mm/s.", "At Au2, a coarser mesh of k-points changes the quadrupole splitting by 0.08 mm/s.", "At Au3 the isomer shift comes out as +1.45 mm/s.", "At Au3, a coarser mesh of k-points changes the quadrupole splitting by 0.06 mm/s.", "By Löwdin's projections in the DFT code, Au1's d orbitals hold 9.78 electrons, and dxy + dx²−y² − (dxz + dyz)/2 − dz² is 0.00, with z along the axis of Vzz; Au2's d orbitals hold 9.78 electrons, and dxy + dx²−y² − (dxz + dyz)/2 − dz² is 0.00, with z along the axis of Vzz; Au3's d orbitals hold 9.79 electrons, and dxy + dx²−y² − (dxz + dyz)/2 − dz² is 0.00, with z along the axis of Vzz. These counts move charge from anions to cations, so they compare only between sites with like neighbours, and to about 0.03 electron. A positive imbalance makes Vzz more positive, but uneven p orbitals, which aren't counted, often outweigh it.", "The isomer shift is against a source in Pt, from the density at the nucleus by a straight line that is fitted to the measured shifts of 12 sites. It misses those by nearly a fifth of their range, so the shift isn't given as a value."]}, "run_times": {"this_property": ["r²SCAN single point with electric field gradients (12 atoms, 1,080 k-points): 53 s on 16 vCPUs (Intel Xeon).", "r²SCAN single point with electric field gradients on a coarser k-mesh as a check (12 atoms, 525 k-points): 2.2 min on 4 vCPUs (Intel Xeon).", "r²SCAN single point (12 atoms, 480 k-points): 29 s on 16 vCPUs (Intel Xeon).", "Together these used 31 vCPU-minutes."]}}